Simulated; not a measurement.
{"material": "P-3m1 Mg(OH)₂(0001) on monolayer SnS₂", "what": "A dielectric film's permittivity, and the inverse capacitance of its ideal interface, calculated in r²SCAN+rVV10", "check_against_measurements": "The interface capacitance from this method failed its check against measurements, so it is only an ideal, abrupt interface's and shouldn't be taken for a real device's. On six measured capacitors it did worse than guessing, being about 60 m²/F too low for two of amorphous Al₂O₃, for which sapphire stood in, and from 7 too low to 9 too high for the others. The permittivities were far better than guessing, but also missed the bars that were set beforehand: the static one through a few crystals with soft modes, and the electronic one narrowly.", "cell": {"method": "Both lattices are from r²SCAN+rVV10 in VASP, and the channel is strained to fit the film. This is the pair's smallest fit, whose faces needn't be those that would grow. The learned potential PET-MAD, with D3's dispersion, relaxed 32 placings and chose the endings and how the two lie, on a thicker channel that was then cut to one layer. r²SCAN+rVV10 in our DFT code then relaxed the stack to 0.01 eV/Å, within any symmetry that it nearly had, and with the channel's furthest plane of atoms held where that potential left it. The DFT runs have no spin. It wasn't searched for unstable modes, and nothing tests whether the two would react.", "film": {"bulk_lattice_lengths_A": [3.12, 3.12, 4.574], "atoms": 100, "thickness_between_outer_atoms_A": 22.5, "plane_at_the_interface_before_relaxing": "4 H"}, "channel": {"bulk_lattice_lengths_A": [3.664, 3.664, 5.928], "atoms": 9, "thickness_between_outer_atoms_A": 3.0, "plane_at_the_interface_before_relaxing": "3 S", "strain_in_the_plane": "−1.7% and −1.7%"}, "shortest_distance_across": "2.45 Å, from the channel's S to the film's H"}, "with_frozen_ions": {"method": "r²SCAN+rVV10, with electrons drawn in by a charged sheet over the film. The ions are frozen.", "program": "our DFT code", "no_value": "The gate changed the filling of the film's own levels by more than our limit, which is 2% of the added carriers. That says nothing of a real stack's leakage, since this functional's gaps are too narrow and the levels may belong to the film's cut faces."}, "bulk_crystal": {"method": "The dielectric response of the film's bulk crystal in r²SCAN+rVV10, along the film's normal, at 0 K and in a fixed cell", "program": "our DFT code", "known_error": "Against measurements, the electronic value was 5% too high on average (41 crystals). The static one was a median of 5% off (43), but up to 60% too high where a mode is soft, and over three times too high in rutile.", "pressure_at_this_lattice_GPa": 1.1, "static_permittivity": 4.1, "electronic_permittivity": 2.56}, "structure": {"about": "As relaxed above. The first 100 atoms are the film's.", "cell_in_the_plane_A": [[6.239, 0.0], [-3.12, 5.404]], "symbols": "H O Mg O H H O Mg O H H O Mg O H H O Mg O H H O Mg O H H O Mg O H H O Mg O H H O Mg O H H O Mg O H H O Mg O H H O Mg O H H O Mg O H H O Mg O H H O Mg O H H O Mg O H H O Mg O H H O Mg O H H O Mg O H H O Mg O H H O Mg O H S Sn S S Sn S S Sn S", "positions_A": "1.49 1.16 33.83; 1.49 1.16 32.87; -3.19 5.66 31.84; -0.07 2.06 30.80; -0.07 2.06 29.84; 1.49 1.16 29.21; 1.49 1.16 28.25; -0.07 0.26 27.21; -0.07 2.06 26.17; -0.07 2.06 25.21; 1.49 1.16 24.59; 1.49 1.16 23.63; -0.07 0.26 22.59; -0.07 2.06 21.55; -0.07 2.06 20.59; 1.49 1.16 19.97; 1.49 1.16 19.01; -0.07 0.26 17.97; -0.07 2.06 16.93; -0.07 2.06 15.97; 1.49 1.16 15.35; 1.49 1.16 14.39; 3.05 5.66 13.35; -0.06 2.06 12.32; -0.07 2.06 11.36; -0.07 3.86 33.83; -0.07 3.86 32.87; -1.63 2.96 31.84; -1.63 4.76 30.80; -1.63 4.76 29.84; -0.07 3.86 29.21; -0.07 3.86 28.25; -1.63 2.96 27.21; -1.63 4.76 26.17; -1.63 4.76 25.21; -0.07 3.86 24.59; -0.07 3.86 23.63; -1.63 2.96 22.59; -1.63 4.76 21.55; -1.63 4.76 20.59; -0.07 3.86 19.97; -0.07 3.86 19.01; -1.63 2.96 17.97; -1.63 4.76 16.93; -1.63 4.76 15.97; -0.07 3.86 15.35; -0.07 3.86 14.39; -1.63 2.96 13.34; -1.63 4.76 12.32; -1.63 4.77 11.36; 4.61 1.16 33.83; 4.61 1.16 32.87; -0.07 5.66 31.84; 3.05 2.06 30.80; 3.05 2.06 29.84; 4.61 1.16 29.21; 4.61 1.16 28.25; 3.05 0.26 27.21; 3.05 2.06 26.17; 3.05 2.06 25.21; 4.61 1.16 24.59; 4.61 1.16 23.63; 3.05 0.26 22.59; 3.05 2.06 21.55; 3.05 2.06 20.59; 4.61 1.16 19.97; 4.61 1.16 19.01; 3.05 0.26 17.97; 3.05 2.06 16.93; 3.05 2.06 15.97; 4.61 1.17 15.35; 4.61 1.16 14.39; -0.07 5.66 13.35; 3.05 2.06 12.31; 3.05 2.05 11.36; 3.05 3.86 33.83; 3.05 3.86 32.87; 1.49 2.96 31.84; 1.49 4.76 30.80; 1.49 4.76 29.84; 3.05 3.86 29.21; 3.05 3.86 28.25; 1.49 2.96 27.21; 1.49 4.76 26.17; 1.49 4.76 25.21; 3.05 3.86 24.59; 3.05 3.86 23.63; 1.49 2.96 22.59; 1.49 4.76 21.55; 1.49 4.76 20.59; 3.05 3.86 19.97; 3.05 3.86 19.01; 1.49 2.96 17.97; 1.49 4.76 16.93; 1.49 4.76 15.97; 3.06 3.86 15.35; 3.05 3.86 14.39; 1.49 2.96 13.35; 1.49 4.77 12.34; 1.50 4.76 11.38; 0.64 2.64 6.00; 2.72 2.63 7.48; 1.68 0.84 8.98; -2.48 4.44 6.00; -0.40 4.44 7.49; -1.44 2.64 8.98; 3.76 0.83 6.00; -0.40 0.84 7.49; 1.68 4.43 8.96"}, "run_times": ["structure search with the learned potential PET-MAD and D3 (118 atoms): 374 s on 16 vCPUs (AMD EPYC).", "r²SCAN+rVV10 relaxation of the stack in our DFT code (109 atoms): 343 s on 16 vCPUs (AMD EPYC).", "r²SCAN+rVV10 gating of the stack in our DFT code, with no result: 418 s on 16 vCPUs (AMD EPYC).", "r²SCAN+rVV10 dielectric response of the bulk crystal in our DFT code (5 atoms): 28 s on 16 vCPUs (AMD EPYC)."]}